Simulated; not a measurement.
{"formula": "NdTe2", "space_group": "P4/nmm", "property": "relaxed structure and ground state", "method": {"name": "BEEF-vdW", "program": "VASP 6.6.1", "in_general": "The crystal is relaxed with density functional theory in VASP, a plane-wave PAW code, using BEEF-vdW, a nonlocal van der Waals functional that was trained on molecules, solids and surfaces, with spin. DFT starts from a learned potential's guess (PET-MAD or PET-OMat) where that lies near the starting structure, and from the starting structure too where the guess goes far. A few collinear magnetic orders are tried wherever a moment survives, and the relaxation keeps the starting symmetry unless such an order lowers it. All this is at 0 K, for perfectly ordered crystals, without zero-point energy, spin–orbit coupling or a Hubbard U. VASP gives the energies, forces and stresses, and our own optimiser moves the atoms and the cell, with the stress corrected for the finite cutoff.", "caveats": ["Holding 4f in the core can leave false steps in formation energy against La and Lu, which keep it in the valence. We haven't measured them in BEEF-vdW. A frozen 4f shell overstates the lanthanides' contraction. In our r²SCAN tests against measured cells, insulators' volumes were typically 2% too large with Pr or Nd and 1 to 2% too small with Dy to Tm, against 0.5% too large with Y, La or Lu.", "Our PAW files hold the 4f electrons of Nd in the core, as those of a trivalent ion, so its 4f moments and levels are left out unless a method treats that shell by name."]}, "notes": ["Nd is calculated as trivalent, with its 4f electrons held in the core, so their moment and levels are left out.", "Holding 4f in the core can leave false steps in formation energy against La and Lu, which keep it in the valence. We haven't measured them in BEEF-vdW. A frozen 4f shell overstates the lanthanides' contraction. In our r²SCAN tests against measured cells, insulators' volumes were typically 2% too large with Pr or Nd and 1 to 2% too small with Dy to Tm, against 0.5% too large with Y, La or Lu."], "structure": {"origin_choice": 2, "cell": {"a": 4.555, "c": 9.169}, "sites": [["Nd", "2c", 0.25, 0.25, 0.2706], ["Te", "2a", 0.75, 0.25, 0], ["Te", "2c", 0.25, 0.25, 0.6303]], "relaxed_in": "BEEF-vdW", "starting_structure": "a calculated one from the Materials Project", "before_relaxation": {"space_group": "P4/nmm", "origin_choice": 2, "cell": {"a": 4.514, "c": 9.171}, "sites": [["Nd", "2c", 0.25, 0.25, 0.2721], ["Te", "2a", 0.75, 0.25, 0], ["Te", "2c", 0.25, 0.25, 0.6297]]}}, "values": {"volume_Å3_per_atom": 31.7, "density_g_per_cm3": 6.97, "formation_energy_eV_per_atom": -1.236, "band_gap_eV": 0.0, "magnetic_order_without_4f_moments": "none"}, "notes_on_the_results": {"notes": ["Relaxed NdTe₂: space group P4/nmm, 6 atoms in the primitive cell, 31.70 Å³ per atom, 6.97 g/cm³", "Neighbours: Nd has 9 Te (1 at 3.30, 4 at 3.35 and 4 at 3.37 Å). Te1 has 4 Te at 3.22 Å and 4 Nd at 3.37 Å. Te2 has 5 Nd (1 at 3.30 and 4 at 3.35 Å).", "Formation energy: −1.236 eV per atom, from double hcp Nd (space group P6_3/mmc) and trigonal Te (space group P3_121).", "Magnetism: no moments. No lower state came from starting with parallel spins. Nd's 4f moment is left out, since its 4f electrons are held in the core.", "Band gap (BEEF-vdW): none, so it is a metal. The density of states at the Fermi level, averaged over about 0.1 eV, is 0.17 per eV per atom."]}, "run_times": {"this_calculation": ["The learned potential PET-OMat, first guess at the structure, which DFT may not use (6 atoms): 10 s on 4 vCPUs (AMD EPYC).", "VASP, BEEF-vdW single point, 4 runs (6 atoms): from 27 s (32 k-points, spin-polarised, light settings) to 45 s (216 k-points) on 16 vCPUs, summing to 2.3 min.", "The learned potential PET-OMat, finite-difference Hessian to precondition DFT's relaxation, 2 runs (6 atoms): 8 to 12 s each on 4 vCPUs (Intel Xeon).", "VASP, BEEF-vdW relaxation, 2 runs (6 atoms): 79 s (100 k-points, 4 steps) and 1.8 min (216 k-points, 3 steps) on 16 vCPUs.", "VASP, BEEF-vdW single point with band energies (6 atoms, 216 k-points, bands at 65 k-points): 68 s on 16 vCPUs (AMD EPYC).", "Together these used 1.8 vCPU-hours."]}}